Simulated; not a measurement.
{"formula": "BaZnSbH", "space_group": "P4/nmm", "property": "band gap", "method": {"name": "HSE06, without phonons or spin–orbit coupling, but for the values that name the coupling", "program": "dft", "known_error": "In our tests HSE06 closed several narrow gaps, of up to 0.3 eV, and an optical one of 0.75 eV. A zero can also be false where the real crystal has a lower symmetry."}, "caution": "The crystal's structure or ground state is in some doubt; see the notes after the results.", "values": {"band_gap_eV": 0.0, "band_gap_with_spin_orbit_eV": 0.0}, "structure": {"origin_choice": 2, "cell": {"a": 4.489, "c": 9.513}, "sites": [["Ba", "2c", 0.25, 0.25, 0.3488], ["Zn", "2a", 0.75, 0.25, 0], ["Sb", "2c", 0.25, 0.25, 0.8314], ["H", "2b", 0.75, 0.25, 0.5]], "relaxed_in": "r²SCAN", "starting_structure": "a calculated one, made by putting other elements into a structure from the Materials Project or the Crystallography Open Database and relaxing it with the learned potential PET-OMat"}, "ground_state": {"method": "r²SCAN", "program": "dft", "energy_above_hull_meV_per_atom": 129, "band_gap_eV": 0.0, "band_gap_with_spin_orbit_eV": 0.0, "magnetic_order": "none"}, "notes_on_the_results": {"notes": ["The bands touch, cross or nearly do, so any gap is under 0.05 eV.", "The band edges aren't followed once the gap has closed, so how far the bands overlap or have crossed is unknown.", "When HSE06 is made self-consistent with spin–orbit coupling, any gap is still under 0.05 eV.", "The remaining notes are on the crystal's structure and ground state.", "The crystal lies 129 meV per atom above another structure of this formula, one from our own calculations in space group P3m1.", "The ground state's bands, in r²SCAN, touch or overlap only slightly, and that functional can close a real gap.", "Spin–orbit coupling takes the ground state's density of states at the Fermi level from 0.09 to 0.05 per eV per atom."]}, "run_times": {"this_property": ["HSE06 single point with band energies (8 atoms, 72 k-points, bands at 5 k-points): 43 s on 16 vCPUs (Intel Xeon).", "HSE06+SOC single point with band energies (8 atoms, 72 k-points, bands at 2 k-points): 2.0 min on 16 vCPUs (Intel Xeon).", "Together these used 44 vCPU-minutes."]}}